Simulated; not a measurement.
{"formula": "Hf3VC2As2", "space_group": "P3m1", "property": "magnetic moments under pressure", "method": {"name": "r²SCAN, from cells of slightly less and more volume with the shape and atoms relaxed, at 0 K", "program": "dft", "known_error": "In our tests of r²SCAN on three strongly magnetic metals, the net moment's fall with pressure was within 12% of the measured one in two of them, but three times too small in YFe₂, and in 29 crystals whose d ln m/d ln V was 1 or more, another meta-GGA found no magnetic order in half, and typically differed by a factor of two in the rest."}, "notes": ["The values leave out spin–orbit coupling.", "The remaining notes are on the crystal's structure and ground state.", "A non-collinear magnetic order, of which none was calculated, may be lower.", "r²SCAN can give a metal moments that are too large, or that the real one lacks, and can choose the wrong order."], "caution": "The crystal's structure or ground state is in some doubt; see the notes after the results.", "values": {"log_moment_slope_with_log_volume": 7.48, "hydrostatic_bulk_modulus_GPa": 166}, "structure": {"cell": {"a": 3.375, "c": 12.049}, "sites": [["Hf", "1a", 0, 0, 0], ["Hf", "1a", 0, 0, 0.3133], ["Hf", "1b", "1/3", "2/3", 0.5204], ["V", "1b", "1/3", "2/3", 0.8154], ["C", "1c", "2/3", "1/3", 0.4166], ["C", "1c", "2/3", "1/3", 0.9025], ["As", "1a", 0, 0, 0.6793], ["As", "1b", "1/3", "2/3", 0.1577]], "relaxed_in": "r²SCAN", "starting_structure": "a calculated one from the Open Quantum Materials Database"}, "ground_state": {"method": "r²SCAN", "program": "dft", "energy_above_hull_meV_per_atom": 55, "magnetic_order": "antiferromagnetic"}, "notes_on_the_results": {"notes": ["With 2% less and more volume (steps of 0.02 in ln V), and the shape and atoms relaxed, in the same magnetic order, the pressure changes by +3.45 and −3.18 GPa, which is a bulk modulus of 166 GPa. Each 1% of volume changes a by 0.40% and c by 0.19%.", "The integral of the spin density's size, which is 0.15 μB per atom, changes by −15.82% when squeezed and by +14.11% when stretched, so d ln m/d ln V is 7.48.", "The remaining notes are on the crystal's structure and ground state.", "In its magnetic order, a distortion strains the crystal by up to 0.2% and shifts atoms by up to 0.01 Å, which is averaged out in the structure that is given."]}, "run_times": {"this_property": ["r²SCAN relaxation in a fixed cell, 9 runs (16 atoms, 360 k-points, spin-polarised): from 1.7 min (3 steps) to 3.6 min (4 steps) on 16 vCPUs (AMD EPYC), summing to 21 min."]}}